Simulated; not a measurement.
{"formula": "KVO2(SO4)·H2O", "space_group": "P2_12_12_1", "property": "spin–orbit splittings at the band edges", "method": {"name": "r²SCAN with spin–orbit coupling", "program": "dft", "known_error": "In our tests on 11 semiconductors with no atom heavier than tellurium, r²SCAN's split-off energies were typically 5% under the measured ones (in Carrier and Wei, arXiv:cond-mat/0403409), while its gaps are usually too narrow, and its spin splittings have had only one test against measurement (Sakano et al., arXiv:1205.3005)."}, "notes": ["The bands, and so the gap, were made self-consistent with spin–orbit coupling, with no atom moved.", "The remaining notes are on the crystal's structure and ground state.", "The gap in r²SCAN is typically 20 to 30% too narrow, by our tests."], "values": {"r²SCAN_gap_without_the_coupling_eV": 1.94, "r²SCAN_gap_with_the_coupling_eV": 1.94, "valence_top_at": "Γ", "conduction_bottom_at": "Γ", "valence_spin_splitting_meV": 0, "valence_spin_splitting_coefficient_α_eV_Å": "under 0.05", "conduction_spin_splitting_meV": 0, "conduction_spin_splitting_coefficient_α_eV_Å": "under 0.05"}, "structure": {"cell": {"a": 4.628, "b": 10.798, "c": 11.481}, "sites": [["K", "4a", 0.2057, 0.0932, 0.0904], ["V", "4a", 0.1695, 0.298, 0.403], ["H", "4a", 0.1397, 0.054, 0.3455], ["H", "4a", 0.1939, 0.5741, 0.1543], ["S", "4a", 0.1401, 0.1656, 0.7996], ["O", "4a", 0.0115, 0.6145, 0.1712], ["O", "4a", 0.0366, 0.0466, 0.8454], ["O", "4a", 0.104, 0.7363, 0.7569], ["O", "4a", 0.1191, 0.801, 0.9859], ["O", "4a", 0.1393, 0.8638, 0.2086], ["O", "4a", 0.1937, 0.5686, 0.9242], ["O", "4a", 0.2559, 0.2442, 0.8912]], "relaxed_in": "r²SCAN", "starting_structure": "a calculated one from the Materials Project"}, "ground_state": {"method": "r²SCAN", "program": "dft", "energy_above_hull_meV_per_atom": 1, "magnetic_order": "none"}, "notes_on_the_results": {"notes": ["Without the coupling, neither edge is a threefold level that lies clear of the other bands, so no split-off energy is given.", "Spins at the valence edge: the band's two branches lie within 1 meV of each other. Near Γ they have no splitting that is linear in k, or one with a coefficient under 0.05 eV Å.", "Spins at the conduction edge: the band's two branches lie within 1 meV of each other. Near Γ they have no splitting that is linear in k, or one with a coefficient under 0.05 eV Å."]}, "run_times": {"this_property": ["r²SCAN+SOC single point with band energies (48 atoms, 20 k-points, with a search for the band edges over many further k-points): 3.0 min on 16 vCPUs (AMD EPYC)."]}}